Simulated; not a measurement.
{"material": "amorphous Si₈₄Ca₁₆ oxide", "family": "silicate glasses and oxynitrides", "design": {"base": "Si", "second": "Ca", "second_percent": 16, "third": null, "third_percent": 0, "fourth": null, "fourth_percent": 0, "nitrogen": 0}, "nominal_atomic_percent": {"Ca": 5.63, "O": 64.79, "Si": 29.58}, "method": "One cell of this glass, which learned potentials quenched from the melt and DFT then relaxed. One cell's values scatter about the glass's. Springs kept the hot anions from pairing. So fast a quench leaves more disorder than a real glass has, and the composition may really crystallise or unmix. VASP then calculated the cells in r²SCAN+rVV10 at one k-point, without spin. A cell counts as relaxed if no force is over 0.15 eV/Å. A learned potential proposes how the ions follow a strain or a field, and directions in which it slides are pinned. That can leave one cell's modulus a fifth too high. The moduli are Voigt's averages, an upper bound. Neighbours are counted within 1.32 times the cation's usual distance to its three nearest anions, and their means are over the cations. The mean bond length averages each kind of bond's median. The formation energy is from the elements' crystals and molecules, whose runs had their own cutoff and k-meshes, with no correction. The electrons' responses are plain r²SCAN's. The spectrum is of independent electrons on a finer mesh, with the empty bands raised by HSE06's shift. Tauc's line is fitted where α is 30,000 to 200,000 per cm, and no gap is given where it ends well below the cells' lowest transitions. The index is at 633 nm, from ε∞ in a finite field, with that spectrum's dispersion.", "check_against_measurements": {"summary": "Against measurements on dense films and bulk glasses of oxides and oxynitrides, this method's mean error, and its root-mean-square error in a change, were: density 1% low and 5% (45 cases); Young's modulus 18% low and 21% (29 cases); index 1% high and 3% (34 cases); dielectric constant κ 3% low and 37% (76 cases); Tauc gap 13% low and 23% (31 cases, and 1 with no value). Over amorphous materials of all sorts, they were 1% high and 2% for 50 bond lengths, and 1% high and 13% for 53 coordination numbers. No formation energy or thermal conductivity was compared.", "properties": {"density": {"bar": "met", "least_change_taken_as_resolved": "12%"}, "Young's modulus": {"bar": "missed, with an error in a change of 21% (23% among films), against a bar of 11% and 64% for predicting no change", "least_change_taken_as_resolved": "26%"}, "refractive index": {"bar": "missed, with an error in a change of 4.1% among films, against a bar of 3.5% and 19% for predicting no change", "least_change_taken_as_resolved": "7%"}, "dielectric constant κ": {"bar": "missed, with an error in a change of 37% (45% among films), against a bar of 15% and 90% for predicting no change", "least_change_taken_as_resolved": "57%"}, "Tauc gap": {"bar": "missed, with an error in a change of 23%, against a bar of 9% and 39% for predicting no change", "least_change_taken_as_resolved": "26%"}, "mean bond length": {"bar": "missed, with an error in a change of 2.7% among films, against a bar of 2% and 22% for predicting no change", "least_change_taken_as_resolved": "4%"}, "mean coordination number": {"bar": "missed, with an error in a change of 13% (15% among films), against a bar of 10% and 69% for predicting no change", "least_change_taken_as_resolved": "17%"}}}, "atoms_in_the_cell": {"Ca": 6, "O": 66, "Si": 30}, "density_g_per_cm3": 2.329, "youngs_modulus_gpa": 54.102, "mean_coordination": 4.222, "mean_bond_length_angstrom": 1.768, "formation_energy_ev_per_atom": -3.009, "static_dielectric_constant": 4.7, "refractive_index": 1.502, "tauc_gap_ev": 6.65, "bulk_modulus_gpa": 35.88, "shear_modulus_gpa": 21.664, "electronic_dielectric_constant": 2.229, "hse06_gap_between_levels_at_gamma_ev": 5.605, "failures": [], "structure_from_the_learned_potential": {"cubic_cell_side_angstrom": 11.534, "positions_angstrom": {"Ca": [[9.646, 5.109, 4.653], [10.358, 5.593, 11.021], [8.091, 4.984, 7.79], [7.143, 8.104, 10.01], [0.724, 2.669, 9.582], [1.788, 4.948, 7.57]], "O": [[6.927, 2.921, 1.83], [10.952, 0.4, 0.864], [4.891, 2.671, 10.451], [0.767, 5.188, 9.822], [6.071, 9.493, 0.057], [10.034, 10.816, 8.337], [0.617, 10.329, 6.844], [1.752, 0.383, 8.506], [10.287, 1.341, 6.755], [10.73, 3.348, 11.169], [2.107, 0.088, 3.59], [2.397, 7.071, 10.314], [9.077, 7.794, 11.313], [4.786, 7.588, 1.951], [4.557, 6.564, 4.44], [4.072, 6.233, 7.161], [1.684, 1.088, 5.957], [9.823, 1.78, 9.289], [5.625, 5.166, 2.395], [3.986, 1.606, 4.882], [9.161, 3.704, 6.426], [5.41, 1.521, 8.157], [10.952, 11.26, 3.388], [4.687, 7.773, 9.417], [2.661, 9.54, 9.432], [9.362, 10.036, 1.597], [2.363, 7.542, 5.571], [4.148, 10.48, 2.006], [5.853, 10.691, 7.06], [3.228, 10.625, 6.761], [6.342, 0.256, 10.139], [1.829, 4.768, 5.417], [8.06, 4.794, 3.34], [9.102, 6.547, 6.454], [1.475, 11.403, 10.962], [5.852, 0.718, 3.316], [9.778, 9.291, 6.065], [8.943, 1.167, 2.351], [3.053, 4.592, 11.163], [2.823, 3.366, 8.879], [6.457, 1.397, 5.78], [1.014, 9.415, 4.338], [4.725, 8.47, 6.327], [8.355, 2.104, 11.394], [6.219, 9.546, 2.561], [1.188, 7.249, 3.095], [11.168, 3.271, 4.973], [3.739, 8.871, 0.173], [10.886, 8.19, 7.832], [5.924, 3.297, 4.161], [11.004, 9.619, 11.15], [8.321, 10.202, 10.752], [3.839, 0.323, 10.036], [0.081, 3.475, 7.595], [3.082, 5.597, 2.463], [4.718, 10.405, 4.638], [1.04, 5.933, 0.781], [4.837, 5.07, 9.336], [7.899, 0.674, 7.814], [0.551, 4.75, 3.072], [8.77, 4.291, 9.812], [1.869, 2.629, 3.768], [11.292, 7.215, 5.288], [1.054, 10.071, 1.718], [6.969, 0.311, 1.041], [6.625, 6.641, 8.309]], "Si": [[1.822, 11.379, 6.964], [10.155, 7.704, 6.395], [6.42, 0.679, 7.2], [9.477, 0.793, 8.044], [3.387, 8.334, 10.275], [0.391, 10.723, 0.389], [4.537, 6.261, 2.814], [5.3, 10.725, 3.158], [1.508, 5.857, 2.353], [1.85, 5.664, 10.894], [1.105, 7.837, 4.59], [5.057, 6.434, 8.494], [3.898, 3.876, 9.935], [3.93, 7.17, 5.789], [9.979, 11.491, 2.109], [9.376, 2.917, 10.44], [9.458, 9.324, 0.101], [10.731, 9.774, 7.331], [2.442, 1.35, 4.532], [1.053, 3.874, 4.39], [4.943, 9.137, 1.36], [6.921, 10.865, 11.326], [0.912, 10.595, 3.255], [5.549, 1.782, 4.503], [6.71, 4.093, 2.954], [2.472, 11.114, 9.738], [4.633, 10.066, 6.187], [5.12, 1.238, 9.725], [7.787, 1.692, 1.31], [10.573, 2.95, 6.498]]}}, "structure_relaxed_by_dft": {"cubic_cell_side_angstrom": 11.511, "positions_angstrom": {"Ca": [[9.633, 5.104, 4.654], [10.334, 5.589, 10.986], [8.069, 4.971, 7.782], [7.132, 8.036, 10.035], [0.72, 2.664, 9.58], [1.789, 4.923, 7.556]], "O": [[6.9, 2.921, 1.811], [10.921, 0.402, 0.864], [4.9, 2.669, 10.437], [0.763, 5.161, 9.797], [6.056, 9.461, 0.047], [10.028, 10.793, 8.348], [0.618, 10.302, 6.827], [1.736, 0.394, 8.486], [10.277, 1.326, 6.742], [10.711, 3.348, 11.162], [2.117, 0.091, 3.585], [2.391, 7.049, 10.273], [9.069, 7.764, 11.309], [4.733, 7.583, 1.944], [4.548, 6.545, 4.431], [4.063, 6.209, 7.145], [1.673, 1.099, 5.942], [9.82, 1.779, 9.279], [5.629, 5.181, 2.374], [3.988, 1.597, 4.895], [9.152, 3.696, 6.419], [5.406, 1.535, 8.129], [10.936, 11.259, 3.392], [4.671, 7.767, 9.384], [2.636, 9.524, 9.394], [9.347, 10.009, 1.604], [2.358, 7.534, 5.565], [4.145, 10.476, 1.988], [5.846, 10.675, 7.045], [3.224, 10.615, 6.742], [6.332, 0.247, 10.098], [1.81, 4.789, 5.398], [8.053, 4.764, 3.34], [9.078, 6.526, 6.448], [1.474, 11.392, 10.945], [5.85, 0.72, 3.306], [9.747, 9.278, 6.065], [8.905, 1.163, 2.355], [3.046, 4.579, 11.151], [2.82, 3.342, 8.87], [6.47, 1.4, 5.759], [1.007, 9.401, 4.336], [4.718, 8.451, 6.322], [8.339, 2.083, 11.37], [6.209, 9.515, 2.548], [1.187, 7.236, 3.088], [11.154, 3.255, 4.963], [3.717, 8.87, 0.155], [10.861, 8.169, 7.831], [5.887, 3.302, 4.135], [10.987, 9.602, 11.123], [8.313, 10.172, 10.731], [3.832, 0.325, 10.003], [0.095, 3.459, 7.582], [3.072, 5.567, 2.461], [4.71, 10.381, 4.62], [1.037, 5.932, 0.773], [4.822, 5.066, 9.324], [7.893, 0.676, 7.807], [0.537, 4.737, 3.054], [8.75, 4.279, 9.796], [1.892, 2.643, 3.758], [11.263, 7.204, 5.282], [1.052, 10.052, 1.721], [6.939, 0.3, 1.029], [6.622, 6.628, 8.306]], "Si": [[1.813, 11.363, 6.946], [10.127, 7.69, 6.389], [6.42, 0.683, 7.181], [9.472, 0.787, 8.04], [3.367, 8.324, 10.236], [0.391, 10.706, 0.392], [4.52, 6.251, 2.805], [5.297, 10.704, 3.143], [1.499, 5.844, 2.345], [1.845, 5.65, 10.866], [1.099, 7.824, 4.584], [5.049, 6.423, 8.476], [3.895, 3.864, 9.923], [3.92, 7.153, 5.78], [9.952, 11.472, 2.116], [9.358, 2.907, 10.429], [9.447, 9.301, 0.107], [10.711, 9.755, 7.328], [2.446, 1.355, 4.525], [1.05, 3.871, 4.374], [4.924, 9.124, 1.345], [6.906, 10.834, 11.287], [0.914, 10.583, 3.256], [5.544, 1.782, 4.493], [6.692, 4.088, 2.938], [2.46, 11.1, 9.713], [4.627, 10.049, 6.171], [5.115, 1.237, 9.697], [7.756, 1.681, 1.306], [10.561, 2.934, 6.487]]}}, "run_times": ["melt and quench on the learned potential PET-MAD-S 1.6 (with VASP's single points, to correct its pressure), 6 runs (99 to 102 atoms): 6,671 to 8,166 s each on 4 vCPUs (AMD EPYC).", "r²SCAN+rVV10 relaxation in VASP, 6 runs (99 to 102 atoms): 306 to 2,117 s each on 16 vCPUs (AMD EPYC, Intel Xeon).", "r²SCAN response to a field in VASP, 4 runs (99 to 102 atoms): 1,452 to 2,694 s each on 16 vCPUs (AMD EPYC).", "r²SCAN response to a field in VASP (again, by damped steps, as the Born charges had missed their sum rule), 2 runs (102 atoms): 1,353 to 2,665 s each on 16 vCPUs (AMD EPYC, Intel Xeon).", "r²SCAN+rVV10 force constants in VASP, 4 runs (99 to 102 atoms): 508 to 914 s each on 16 vCPUs (AMD EPYC, Intel Xeon).", "r²SCAN+rVV10 elastic constants in VASP, 6 runs (99 to 102 atoms): 702 to 1,412 s each on 16 vCPUs (AMD EPYC, Intel Xeon).", "HSE06 levels in VASP, 4 runs (99 to 102 atoms): 134 to 190 s each on 16 vCPUs (AMD EPYC, Intel Xeon).", "r²SCAN optical spectrum in VASP, 4 runs (99 to 102 atoms): 613 to 1,272 s each on 16 vCPUs (AMD EPYC)."]}